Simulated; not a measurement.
{"formula": "B3N3H3Br3", "space_group": "Pnma", "property": "lattice thermal conductivity", "of": {"temperature_K": 300}, "method": {"name": "the phonons' Boltzmann equation with three-phonon, four-phonon and isotope scattering, and wave-like tunnelling between branches, on forces from r²SCAN+rVV10", "program": "The DFT code, phono3py 4.13 and FourPhonon 1.3, with our own scripts for the force constants", "known_error": "In our tests near 300 K, some in PBEsol, crystals that were too anharmonic for this method or had imaginary modes came out at 0.3 to 4 times the measured value."}, "notes": ["An element's sites are numbered in the order in which the structure lists them.", "Wavevectors q are in the reciprocal axes of the conventional cell.", "The remaining notes are on the crystal's structure and ground state.", "In a crystal of molecules, the gap in r²SCAN+rVV10 was typically 35 to 45% narrower than by G₀W₀ in our tests."], "caution": "Some of these results are doubtful; see the notes after them.", "values": {"conductivity_W_per_m_K": null}, "structure": {"cell": {"a": 14.022, "b": 13.737, "c": 4}, "sites": [["B", "4c", 0.0562, 0.25, 0.0559], ["B", "8d", 0.0749, 0.6599, 0.2123], ["N", "4c", 0.382, 0.25, 0.7984], ["N", "8d", 0.0124, 0.1606, 0.9674], ["H", "4c", 0.3195, 0.25, 0.9255], ["H", "8d", 0.0444, 0.0971, 0.0312], ["Br", "4c", 0.1752, 0.25, 0.3085], ["Br", "8d", 0.1363, 0.5394, 0.3443]], "relaxed_in": "r²SCAN+rVV10", "starting_structure": "a measured one from the Crystallography Open Database"}, "ground_state": {"method": "r²SCAN+rVV10", "program": "dft", "energy_above_hull_meV_per_atom": 70, "magnetic_order": "none"}, "notes_on_the_results": {"notes": ["The conductivity isn't settled, since the calculation gives its phonons a mean width of 8.6% of their frequencies, which is too wide for the method, whose limit is 8%. That width may be the method's error, since the crystal has stiff bonds, with phonons up to 3536 cm⁻¹, and where such bonds swing, as in a molecular ion, this method can overstate four-phonon scattering. Without four-phonon scattering, whose calculated rates are unsure once they are so high, the mean width would be 2.6%. The fitted force constants give no imaginary phonon.", "Much of the heat would pass by tunnelling between modes, which this method overestimates in a crystal of weakly bound layers, chains or molecules. The solution itself came to 0.71 W/(m K), as a mean over directions. That and the figures below may be far off, and count as no values. In our tests, crystals that were too anharmonic mostly came out at 0.4 to 0.9 times their measured conductivities, but CuI at 4 times. The force constants were fitted to the forces in 36 randomly displaced supercells, with Born charges found by perturbation theory with r²SCAN.", "By direction, the solution came to 0.56 W/(m K) along a, 1.07 along b and 0.52 along c. The lowest isn't settled, since much of it is tunnelling between modes, which this method overestimates across weakly bound layers or chains. The middle principal value, 0.56, may be too high, since 74% of it is tunnelling between modes, which this method overestimates across weakly bound chains or molecules.", "The heat capacity is 1.37 MJ/(m³ K). In displacements as large as classical thermal motion's, the cubic forces are 14% of the harmonic ones. The strongest bonds set that figure, which says little of a loosely held atom. Over all the modes, most of which carry little heat, the phonons' widths are on average 8.6% of their frequencies, and would be 2.6% without four-phonon scattering. Four-phonon collisions make 27% of the scattering of those that carry the heat.", "Half of the heat is carried by phonons below 29 cm⁻¹, and nine tenths below 62, in a spectrum that reaches 3536 and whose widest gap runs from 1498 to 3519. Half is carried by free paths of over 4.5 nm, in modes that hold 1.9% of the heat capacity. Half is carried by phonons that are faster than 1.0 km/s, and half by those that live longer than 4.3 ps. These medians follow whichever modes still carry the heat, so more scattering can raise them.", "By frequency, in steps of 20 cm⁻¹ from zero, the shares of the heat are 35, 36, 18, 6, 0 and 2%, with 3% above 120. By branch, counted from the lowest at each wavevector, the first 6 carry 18, 20, 8, 10, 2 and 3%, and the other 138 together 39%.", "These are the 8 modes with the largest shares of the heat on this mesh of 99 wavevectors, each with its number of equivalent wavevectors, its frequency, speed and lifetime, and their joint share: branch 2 at q = (0, 1/3, 0), ×2, 12 cm⁻¹, 1.4 km/s, 20 ps, 3.8%; branch 4 at q = (0, 0, 1/11), ×2, 17 cm⁻¹, 2.3 km/s, 9.4 ps, 3.6%; branch 1 at q = (0, 1/3, 0), ×2, 9 cm⁻¹, 1.1 km/s, 24 ps, 2.9%; branch 1 at q = (1/3, 1/3, 1/11), ×8, 14 cm⁻¹, 1.1 km/s, 7.9 ps, 2.7%; branch 2 at q = (0, 1/3, 1/11), ×4, 18 cm⁻¹, 1.7 km/s, 5.8 ps, 2.2%; branch 1 at q = (1/3, 1/3, 0), ×4, 15 cm⁻¹, 1.3 km/s, 8.2 ps, 2.0%; branch 2 at q = (1/3, 0, 0), ×2, 12 cm⁻¹, 1.5 km/s, 10.0 ps, 1.9%; branch 4 at q = (1/3, 0, 0), ×2, 18 cm⁻¹, 1.6 km/s, 9.0 ps, 1.9%. The modes nearest Γ also stand for the longer waves that the mesh misses, so their shares, and those of the lowest frequencies, depend on the mesh. The four-phonon rates are sampled at random, so the lifetime and share of a mode that is scattered mostly that way can be far off.", "It would be 20% higher without four-phonon scattering, 1% higher with one isotope of each element, and 1% lower by relaxation times, which treat every collision as resisting the flow. Tunnelling between modes gives 65% of it, or 0.46 W/(m K), which is left out of the shares of the heat above. Our own correction for the longest sound waves, which phono3py's mesh samples poorly, gives 5% of the conductivity. In grains of 100 nm, whose walls scatter every phonon, it is 0.69 W/(m K), or 97% as much. That includes 0.46 W/(m K) of tunnelling, which was calculated again with the walls' scattering added to the modes' widths. Of the heat in those grains, tunnelling aside, half is carried below 31 cm⁻¹ and nine tenths below 64, and the lowest three branches carry 44%. Tunnelling isn't calculated again for the mean values without four-phonon scattering and with one isotope of each element, but is held at 0.46 W/(m K).", "By the fitted force constants, the lowest optical mode at Γ is 14 cm⁻¹, moving the atoms mostly along b, with 79% of its kinetic energy on Br (66% on Br2 and 14% on Br1) and 11% on N; and the lowest mode of the waves that double the cell, at q = (0, 1/2, 0), is 13 cm⁻¹, moving the atoms mostly along c, with 75% of its kinetic energy on Br (49% on Br2 and 26% on Br1), 13% on N and 10% on B. Under 40 cm⁻¹ the fit can be off by tens of cm⁻¹, and can hide a weak instability. A mode can be low because its atoms are heavy, so these shares needn't show which atom is held most loosely.", "At 300 K its phonons are strongly damped. Heat then also shifts their frequencies, which is left out, and can change the value by a third or more. The widths and the four-phonon share may be too high, and the conductivity too low, since the crystal has stiff bonds, with phonons up to 3536 cm⁻¹, and where such bonds swing, as in a molecular ion, this method can overstate four-phonon scattering. Hydrogen's zero-point motion is large, and its effect on the force constants is left out. In our test, r²SCAN gave LiH 1.5 times its measured conductivity, and NaH 3 times a pressed pellet's.", "In its harmonic spectrum, by frozen waves, a mode at Γ or on the zone's boundary is too soft, beside the calculation's noise, to be sure of its frequency or that it's real."]}, "run_times": {"this_property": ["Drawing of randomly displaced supercells: 3 s on 4 vCPUs (AMD EPYC).", "r²SCAN+rVV10 single point, 40 runs: from 6 s (144 atoms, 1 k-point) to 57 s (240 atoms, 4 k-points) on 16 vCPUs, summing to 11 min.", "r²SCAN DFPT permittivity and Born charges with their ground state (48 atoms, 12 k-points, further k-points of its own for the field's response): 33 s on 16 vCPUs (Intel Xeon).", "phono3py and FourPhonon, phonon Boltzmann transport with three-phonon scattering and randomly sampled four-phonon processes, after a fit of force constants to given forces (48 atoms, 99 three-phonon q-points): 12 min on 16 vCPUs (Intel Xeon).", "Together these used 6.2 vCPU-hours."]}}